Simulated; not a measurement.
{"formula": "C4H9N3O6", "space_group": "P1", "property": "orbital make-up of the electronic states", "method": {"name": "r²SCAN+rVV10, with Löwdin's projections of the states", "program": "our DFT code", "known_error": "In our tests on 61 crystals, our DFT code and VASP agreed within 0.05 eV on a centre and 1 point on a share nine times in ten, but another choice of orbitals often changes a share by 10 to 60% of itself, and typically moves a centre by 0.1 eV, or by 0.3 for an early metal's d and 0.7 for a metal's p."}, "notes": ["Our DFT code projects the states on free atoms' orbitals, made orthogonal by Löwdin's method, and our own script averages over energy, so counts and shares are approximate.", "A shell's centre is the mean energy of the middle 80% of its filled states, over all its element's atoms, and its marks are the means around their 10% and 90% points. Its count includes its share of the bonds, so a formally empty shell has one too.", "What a shell has below the lowest energy that is counted, as in the 2s bands of N, O and F, is left out, so its count can be short.", "Energies are from the valence-band top, and states are counted down to −12 eV. A shell may have gaps between its marks, so its centre is a mean and needn't be a level. Weight in a distant band can pull a mark far out, and the centre too.", "The shares of the highest filled and the lowest empty state are means over any states that are degenerate with them. Those within 0.3 eV can differ, since a flatter band nearby can outweigh that state.", "The rest of the states lies in shells that aren't named, such as most elements' outer s, or in no orbital, as between the atoms.", "The remaining notes are on the crystal's structure and ground state.", "In a crystal of molecules, the gap in r²SCAN+rVV10 was typically 35 to 45% narrower than by G₀W₀ in our tests."], "structure": {"cell": {"a": 5.327, "b": 8.003, "c": 10.055, "alpha": 98.39, "beta": 103.53, "gamma": 103.52}, "sites": [["C", "1a", 0, 0, 0], ["C", "1a", 0.0212, 0.7098, 0.0608], ["C", "1a", 0.1048, 0.9089, 0.113], ["C", "1a", 0.144, 0.6588, 0.9445], ["C", "1a", 0.5153, 0.5232, 0.6789], ["C", "1a", 0.5347, 0.2332, 0.5625], ["C", "1a", 0.6226, 0.4316, 0.5717], ["C", "1a", 0.6853, 0.1789, 0.6893], ["H", "1a", -0.0103, 0.4928, 0.1549], ["H", "1a", 0.0568, 0.6817, 0.2665], ["H", "1a", 0.0131, 0.9377, 0.1972], ["H", "1a", 0.1119, 0.1954, 0.9014], ["H", "1a", 0.1453, 0.222, 0.4587], ["H", "1a", 0.1676, 0.0344, 0.512], ["H", "1a", 0.1826, 0.2111, 0.6276], ["H", "1a", 0.302, 0.6322, 0.2071], ["H", "1a", 0.3228, 0.9594, 0.155], ["H", "1a", 0.3717, 0.1689, 0.0338], ["H", "1a", 0.3675, 0.5184, 0.8883], ["H", "1a", 0.3389, 0.7143, 0.7216], ["H", "1a", 0.4396, 0.7072, 0.567], ["H", "1a", 0.5545, 0.4619, 0.4692], ["H", "1a", 0.5809, 0.1659, 0.4721], ["H", "1a", 0.6473, 0.0262, 0.8262], ["H", "1a", 0.8422, 0.4767, 0.6065], ["H", "1a", 0.8031, 0.6634, 0.018], ["O", "1a", 0.0254, 0.8144, 0.426], ["O", "1a", 0.0711, 0.3413, 0.3279], ["O", "1a", 0.1095, 0.7213, 0.8404], ["O", "1a", 0.2857, 0.5477, 0.9696], ["O", "1a", 0.5102, 0.4623, 0.7865], ["O", "1a", 0.5358, 0.0691, 0.7407], ["O", "1a", 0.6452, 0.6551, 0.2851], ["O", "1a", 0.6523, 0.8503, 0.4623], ["O", "1a", 0.7326, 0.1094, 0.2819], ["O", "1a", 0.7466, 0.2868, 0.1373], ["O", "1a", 0.7551, 0.9494, 0.9351], ["O", "1a", 0.9317, 0.2353, 0.7304], ["N", "1a", 0.0988, 0.6238, 0.1786], ["N", "1a", 0.1739, 0.1347, 0.9802], ["N", "1a", 0.2394, 0.1708, 0.5398], ["N", "1a", 0.4204, 0.6563, 0.6517], ["N", "1a", 0.7704, 0.7742, 0.3918], ["N", "1a", 0.8478, 0.2447, 0.2487]], "relaxed_in": "r²SCAN+rVV10", "starting_structure": "a measured one from the Crystallography Open Database"}, "values": {"filled_shells": {"C 2p": {"electrons_per_atom": 2.3, "centre_eV": -5.2, "lower_mark_eV": -8.9, "upper_mark_eV": -2.5}, "H 1s": {"electrons_per_atom": 0.5, "centre_eV": -6.33, "lower_mark_eV": -9.7, "upper_mark_eV": -3.0}, "O 2p": {"electrons_per_atom": 4.6, "centre_eV": -3.04, "lower_mark_eV": -8.0, "upper_mark_eV": -0.4}, "N 2p": {"electrons_per_atom": 3.3, "centre_eV": -6.37, "lower_mark_eV": -8.8, "upper_mark_eV": -1.1}}, "shares_within_0.3_eV_of_the_valence_band_top_percent": {"O 2p": 93, "C 2p": 3, "N 2p": 3, "H 1s": 1, "the rest": 1}, "shares_within_0.3_eV_of_the_conduction_band_bottom_percent": {"O 2p": 55, "N 2p": 37, "H 1s": 2, "C 2p": 1, "the rest": 5}, "shares_of_the_highest_filled_state_percent": {"O 2p": 95, "N 2p": 2, "C 2p": 2, "the rest": 1}, "shares_of_the_lowest_empty_state_percent": {"O 2p": 54, "N 2p": 37, "H 1s": 3, "C 2p": 1, "the rest": 5}}, "ground_state": {"method": "r²SCAN+rVV10", "program": "our DFT code", "energy_above_hull_meV_per_atom": 282, "magnetic_order": "none"}, "notes_on_the_results": {"notes": ["The remaining notes are on the crystal's structure and ground state.", "Its volume ends 5% smaller than in the measured structure from which it began. The calculation leaves out thermal and zero-point expansion."]}, "run_times": {"this_property": ["Our DFT code, r²SCAN+rVV10 single point with density of states (44 atoms, 60 k-points, 528-point k-mesh for the density of states): 2.7 min on 16 vCPUs (AMD EPYC)."]}}